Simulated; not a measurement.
{"material": "amorphous Bi₆₃Nb₂₅Al₁₂ oxide", "family": "optical oxide films and glasses", "design": {"base": "Bi", "second": "Nb", "second_percent": 25, "third": "Al", "third_percent": 12, "fourth": null, "fourth_percent": 0}, "nominal_atomic_percent": {"Al": 4.36, "Bi": 22.91, "Nb": 9.09, "O": 63.64}, "method": "One cell of this glass, which learned potentials quenched from the melt and DFT then relaxed. One cell's values scatter about the glass's. Springs kept the hot anions from pairing. So fast a quench leaves more disorder than a real glass has, and the composition may really crystallise or unmix. VASP then calculated the cells in r²SCAN+rVV10 at one k-point, without spin. A cell counts as relaxed if no force is over 0.15 eV/Å. A learned potential proposes how the ions follow a strain or a field, and directions in which it slides are pinned. That can leave one cell's modulus a fifth too high. The moduli are Voigt's averages, an upper bound. Neighbours are counted within 1.32 times the cation's usual distance to its three nearest anions, and their means are over the cations. The mean bond length averages each kind of bond's median. The formation energy is from the elements' crystals and molecules, whose runs had their own cutoff and k-meshes, with no correction. The electrons' responses are plain r²SCAN's. The spectrum is of independent electrons on a finer mesh, with the empty bands raised by HSE06's shift. Tauc's line is fitted where α is 30,000 to 200,000 per cm, and no gap is given where it ends well below the cells' lowest transitions. The index is at 633 nm, from ε∞ in a finite field, with that spectrum's dispersion.", "check_against_measurements": {"summary": "Against measurements on dense films and bulk glasses of oxides and oxynitrides, this method's mean error, and its root-mean-square error in a change, were: density 1% low and 5% (45 cases); Young's modulus 18% low and 21% (29 cases); index 1% high and 3% (34 cases); dielectric constant κ 3% low and 37% (76 cases); Tauc gap 13% low and 23% (31 cases, and 1 with no value). Over amorphous materials of all sorts, they were 1% high and 2% for 50 bond lengths, and 1% high and 13% for 53 coordination numbers. No formation energy or thermal conductivity was compared.", "properties": {"density": {"bar": "met", "least_change_taken_as_resolved": "12%"}, "Young's modulus": {"bar": "missed, with an error in a change of 21% (23% among films), against a bar of 11% and 64% for predicting no change", "least_change_taken_as_resolved": "26%"}, "refractive index": {"bar": "missed, with an error in a change of 4.1% among films, against a bar of 3.5% and 19% for predicting no change", "least_change_taken_as_resolved": "7%"}, "dielectric constant κ": {"bar": "missed, with an error in a change of 37% (45% among films), against a bar of 15% and 90% for predicting no change", "least_change_taken_as_resolved": "57%"}, "Tauc gap": {"bar": "missed, with an error in a change of 23%, against a bar of 9% and 39% for predicting no change", "least_change_taken_as_resolved": "26%"}, "mean bond length": {"bar": "missed, with an error in a change of 2.7% among films, against a bar of 2% and 22% for predicting no change", "least_change_taken_as_resolved": "4%"}, "mean coordination number": {"bar": "missed, with an error in a change of 13% (15% among films), against a bar of 10% and 69% for predicting no change", "least_change_taken_as_resolved": "17%"}}}, "atoms_in_the_cell": {"Al": 4, "Bi": 23, "Nb": 9, "O": 63}, "density_g_per_cm3": 7.314, "youngs_modulus_gpa": 61.034, "mean_coordination": 5.417, "mean_bond_length_angstrom": 2.175, "formation_energy_ev_per_atom": -2.023, "bulk_modulus_gpa": 45.345, "shear_modulus_gpa": 23.922, "failures": [], "structure_from_the_learned_potential": {"cubic_cell_side_angstrom": 11.652, "positions_angstrom": {"Al": [[4.364, 7.447, 5.673], [3.882, 10.884, 10.643], [11.337, 0.366, 5.317], [5.456, 1.55, 6.744]], "Bi": [[11.451, 2.476, 2.685], [2.154, 1.997, 10.808], [1.806, 8.833, 0.492], [0.724, 6.157, 2.964], [8.083, 0.697, 3.393], [6.427, 8.969, 10.865], [3.677, 3.721, 2.339], [8.598, 1.845, 7.573], [0.575, 2.754, 7.665], [3.565, 8.171, 8.971], [9.995, 7.261, 0.122], [9.521, 10.895, 0.101], [0.098, 7.665, 8.482], [5.143, 10.357, 3.953], [6.375, 5.266, 0.262], [1.311, 8.643, 5.282], [7.479, 5.964, 8.406], [7.753, 8.499, 5.036], [10.178, 5.192, 5.961], [6.787, 3.846, 5.061], [3.841, 4.811, 7.678], [9.339, 3.593, 10.548], [2.469, 11.269, 7.507]], "Nb": [[1.214, 5.331, 10.611], [2.762, 2.137, 5.028], [9.119, 4.784, 2.679], [6.087, 1.27, 0.878], [4.566, 7.356, 2.272], [9.774, 10.192, 7.857], [5.82, 2.758, 9.388], [2.474, 0.04, 2.006], [10.88, 9.686, 2.851]], "O": [[9.635, 11.101, 2.277], [0.546, 7.11, 11.342], [7.305, 10.469, 4.311], [3.919, 0.825, 6.329], [2.6, 6.36, 9.759], [5.763, 8.776, 2.68], [10.504, 0.006, 6.825], [5.41, 4.65, 9.442], [10.928, 5.086, 10.486], [10.976, 4.36, 3.608], [6.735, 2.463, 10.999], [5.566, 8.735, 5.571], [4.34, 2.916, 4.261], [2.516, 3.37, 6.467], [5.886, 0.48, 2.636], [8.068, 5.766, 1.476], [2.978, 7.209, 1.294], [1.459, 3.945, 9.244], [0.777, 8.415, 2.743], [6.897, 7.802, 9.227], [9.81, 3.473, 1.461], [1.18, 1.117, 5.866], [10.314, 2.576, 8.812], [5.02, 5.976, 6.353], [7.904, 0.83, 1.02], [8.166, 5.5, 10.41], [5.215, 3.233, 7.287], [8.821, 5.723, 4.436], [1.658, 9.009, 9.109], [7.754, 3.348, 8.833], [9.648, 8.674, 3.64], [10.496, 6.339, 2.002], [2.967, 1.85, 1.371], [8.309, 9.212, 0.162], [5.254, 5.636, 2.379], [8.475, 9.466, 6.795], [0.697, 11.322, 1.945], [7.916, 3.384, 3.306], [0.349, 6.768, 4.983], [9.44, 6.472, 7.499], [10.825, 9.246, 0.834], [3.375, 10.077, 2.006], [10.374, 8.989, 9.306], [3.787, 9.139, 10.973], [5.252, 11.632, 11.475], [10.465, 1.5, 4.292], [4.087, 2.229, 10.035], [2.924, 7.87, 6.661], [1.623, 1.175, 8.68], [3.725, 7.361, 4.002], [1.706, 3.028, 3.749], [6.71, 1.726, 5.517], [5.784, 7.308, 0.381], [5.456, 2.983, 1.469], [6.245, 1.183, 8.279], [3.941, 10.814, 8.899], [2.459, 11.561, 11.402], [8.626, 3.663, 6.246], [11.524, 9.001, 6.88], [2.823, 0.488, 3.792], [11.57, 10.524, 4.444], [8.916, 11.268, 9.019], [1.805, 4.382, 0.377]]}}, "structure_relaxed_by_dft": {"cubic_cell_side_angstrom": 11.534, "positions_angstrom": {"Al": [[4.265, 7.425, 5.615], [3.917, 10.815, 10.443], [11.13, 0.306, 5.307], [5.371, 1.48, 6.722]], "Bi": [[11.29, 2.33, 2.632], [2.13, 1.973, 10.779], [1.712, 8.817, 0.16], [0.728, 6.128, 2.824], [8.024, 0.798, 3.362], [6.401, 9.051, 10.724], [3.67, 3.755, 2.363], [8.498, 1.68, 7.561], [0.493, 2.616, 7.679], [3.637, 8.058, 8.86], [9.822, 7.295, 0.017], [9.38, 10.986, 11.515], [0.144, 7.42, 8.318], [5.136, 10.35, 4.113], [6.184, 5.364, 0.233], [1.292, 8.576, 5.11], [7.462, 5.917, 8.287], [7.601, 8.346, 4.695], [10.206, 5.022, 5.842], [6.76, 3.794, 5.106], [3.73, 4.771, 7.582], [9.181, 3.558, 10.513], [2.362, 11.055, 7.422]], "Nb": [[1.219, 5.239, 10.553], [2.714, 2.079, 4.995], [9.016, 4.73, 2.624], [5.923, 1.387, 0.904], [4.445, 7.524, 2.213], [9.625, 9.86, 7.742], [5.776, 2.811, 9.282], [2.68, 11.486, 1.989], [10.773, 9.68, 2.677]], "O": [[9.743, 11.29, 2.154], [0.503, 7.026, 11.188], [7.311, 10.469, 4.396], [3.835, 0.762, 6.295], [2.619, 6.231, 9.711], [5.858, 8.703, 2.93], [10.264, 11.45, 6.783], [5.371, 4.713, 9.233], [10.827, 4.997, 10.365], [10.874, 4.278, 3.508], [6.66, 2.617, 10.926], [5.487, 8.691, 5.645], [4.288, 2.925, 4.314], [2.377, 3.308, 6.417], [5.763, 0.615, 2.632], [7.879, 5.679, 1.489], [2.876, 7.263, 1.22], [1.461, 3.817, 9.219], [0.705, 8.354, 2.728], [6.625, 7.65, 9.188], [9.67, 3.385, 1.397], [1.109, 1.027, 5.855], [10.186, 2.277, 8.909], [4.893, 5.899, 6.197], [7.734, 0.834, 0.958], [8.061, 5.515, 10.321], [5.122, 3.178, 7.194], [8.735, 5.627, 4.411], [1.67, 8.849, 9.216], [7.671, 3.367, 8.695], [9.392, 8.712, 3.287], [10.339, 6.265, 1.915], [3.326, 1.733, 1.316], [8.273, 9.216, 0.217], [5.016, 5.758, 2.349], [8.432, 9.048, 6.657], [0.894, 11.169, 1.94], [7.842, 3.306, 3.299], [0.339, 6.674, 4.904], [9.584, 6.255, 7.518], [10.788, 9.289, 0.662], [3.597, 9.876, 2.051], [10.224, 8.633, 9.22], [3.883, 9.084, 10.834], [5.232, 0.079, 11.283], [10.277, 1.491, 4.325], [4.025, 2.314, 9.939], [2.835, 7.829, 6.641], [1.59, 1.066, 8.682], [3.562, 7.491, 3.973], [1.677, 2.875, 3.655], [6.644, 1.643, 5.506], [5.758, 7.492, 0.518], [5.519, 3.214, 1.5], [6.157, 1.16, 8.27], [3.965, 10.624, 8.708], [2.489, 11.387, 11.262], [8.657, 3.48, 6.191], [11.448, 8.936, 6.859], [2.878, 0.419, 3.79], [11.371, 10.39, 4.381], [8.7, 10.865, 8.964], [1.8, 4.281, 0.467]]}}, "run_times": ["melt and quench on the learned potential PET-MAD-S 1.6 (with VASP's single points, to correct its pressure), 6 runs (99 atoms): 5,111 to 5,537 s each on 4 vCPUs (AMD EPYC).", "r²SCAN+rVV10 relaxation in VASP, 6 runs (99 atoms): 436 to 2,977 s each on 16 vCPUs (AMD EPYC, Intel Xeon).", "r²SCAN response to a field in VASP, 4 runs (99 atoms): 1,507 to 8,733 s each on 16 vCPUs (AMD EPYC, Intel Xeon).", "r²SCAN response to a field in VASP (again, by damped steps, as the Born charges had missed their sum rule), with no result, 3 runs: 2,343 to 5,307 s each on 16 vCPUs (AMD EPYC, Intel Xeon).", "r²SCAN+rVV10 force constants in VASP, 2 runs (99 atoms): 814 to 1,050 s each on 16 vCPUs (AMD EPYC).", "r²SCAN+rVV10 elastic constants in VASP, 6 runs (99 atoms): 803 to 1,346 s each on 16 vCPUs (AMD EPYC, Intel Xeon).", "HSE06 levels in VASP, 4 runs (99 atoms): 233 to 517 s each on 16 vCPUs (AMD EPYC, Intel Xeon).", "r²SCAN optical spectrum in VASP, 4 runs (99 atoms): 910 to 1,079 s each on 16 vCPUs (AMD EPYC).", "r²SCAN response to a field in VASP (again, by damped steps, as the Born charges had missed their sum rule) (99 atoms): 7,056 s on 16 vCPUs (AMD EPYC)."]}